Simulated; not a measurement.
{"material": "amorphous SiO₂/largely crystalline HfO₂ with an oxide layer of 75% Rb and 25% Ta", "family": "dipole layers between amorphous silica and largely crystalline hafnia", "design": {"dopant": "Ta", "codopant": "Rb", "share": 75}, "added_cations_1e14_per_cm2": {"Rb": 5.44, "Ta": 1.81}, "method": "Learned potentials made this structure. NEP89 quenched the two films, and PET-MAD relaxed them, and then, with every mass set to 25 u, melted the middle of the stack at 5000 K, held it at 3200 K for 4.5 ps, cooled it to 1400 K in 9 ps and then to 100 K, and relaxed it. r²SCAN at 500 eV (PAW, Γ point, dipole correction) then relaxed it for up to 12 steps, towards 0.12 eV/Å. Atoms tagged 0 stayed where the potentials put them, and those tagged 2 moved as one body. The undoped stacks' and crystalline oxides' values were calculated beforehand in the DFT code, with the same PAW files. A threshold shift is the vacuum step of a blank, which is the same stack with a layer of HfO₂, less this stack's.", "check_against_measurements": "This method missed its check: for six elements, differences between mean shifts were 0.32 V off, where 0.25 was allowed and predicting no change gives 0.44. That supports a large change's direction, and not its size. The other quantities are unchecked. No measured shift was compared for Rb.", "limits": "There is no silicon channel, gate metal or fixed charge, and the layer was put at the interface by hand. The potentials have no explicit long-range electrostatics. PET-MAD's energies favour large dipoles more than r²SCAN's do, so it probably exaggerates differences between layers. The slab's free faces can set its gap. The melt's height is fixed by an assumed volume for each oxide, which the added thickness mostly repeats.", "note": "This is one small glass. Its step scatters from glass to glass by 0.6 to 1.2 V, depending on the layer, so only the mean of many is a prediction. A state's shares are as the DFT code divides it among the atoms, and another division would give other shares.", "zero_of_the_shifts": "The blank only adds HfO₂ to HfO₂, which should shift nothing, yet its vacuum step lies 0.26 ± 0.05 V from that of the stack with no layer, for an unknown cause. So the zero of these shifts is unsure by about that much, and those from the blank were mostly more negative than the measured ones.", "threshold_shift_of_all_cells_V": {"mean": -1.514, "standard_error": 0.102, "cells": 122, "mean_from_the_stack_with_no_layer": -1.242}, "r2SCAN": {"vacuum_step_hafnia_less_silica_eV": -1.163, "slab_gap_eV": 3.557, "highest_filled_state_shares": {"Si": 0.06, "O": 0.93, "Hf": 0.0, "Rb": 0.02, "Ta": 0.0}, "lowest_empty_state_shares": {"Si": 0.0, "O": 0.41, "Hf": 0.51, "Rb": 0.0, "Ta": 0.08}, "threshold_shift_V": -0.929, "largest_force_left_eV_per_angstrom": 0.054, "dopants": {"Rb": {"effective_coordination_number": 5.27, "oxygen_bond_angstrom": 2.885, "share_of_its_oxygens_on_Si": 0.64, "share_of_its_oxygens_on_Hf": 0.39}, "Ta": {"effective_coordination_number": 4.54, "oxygen_bond_angstrom": 1.917, "share_of_its_oxygens_on_Si": 0.11, "share_of_its_oxygens_on_Hf": 0.67}}, "Si_O_Si_bridges": 45, "oxygens_on_one_Si": 6, "O_O_bonds": 0}, "structure_from_the_learned_potentials": {"cell_angstrom": [10.5, 10.5, 30.0], "elements": "Si O Si Si Si O O O O Si O O Si O O O O O Si O O Si O O Si Si O Si O Si O O O O Si O O Si O Si O O O Si Si O Si Si Si O Si O O O Si O O O O O O O O Si O O O O O Si O O O Hf Hf Hf Hf Hf Hf O Hf O Hf O O O O O Hf Hf O O O O Hf O O O Hf O O O O O Hf O O O O Hf Hf Hf Hf O O O O O O O O Hf O Hf O O O Hf O O O O Hf O O O O Hf O Hf O O Hf O Rb Rb O Rb O O O O Rb Ta O Ta Rb O O Rb", "tags": "1111011000111011111000110010011000100100011110010011110001100100001101111212212111112121222112222111121212112122121122111121122111221122222212221111111111111111", "positions_angstrom": [[8.703, 8.673, 12.336], [9.165, 10.253, 12.369], [5.925, 7.822, 11.851], [2.386, 7.485, 9.812], [8.864, 7.868, 6.641], [10.288, 2.105, 12.12], [1.806, 6.527, 11.049], [5.533, 2.681, 6.978], [7.373, 4.471, 6.338], [2.384, 2.802, 9.194], [2.719, 10.231, 12.771], [9.279, 4.0, 10.638], [5.1, 5.008, 12.006], [10.433, 10.126, 8.869], [4.708, 10.202, 10.808], [8.808, 1.192, 10.107], [8.86, 8.191, 10.75], [3.303, 1.767, 10.013], [7.831, 7.501, 9.696], [9.747, 3.645, 5.689], [7.304, 3.575, 8.782], [9.928, 2.061, 6.069], [6.001, 6.285, 12.443], [9.436, 7.848, 13.446], [4.35, 5.27, 9.098], [6.373, 3.944, 7.489], [2.584, 8.91, 10.482], [0.784, 9.171, 7.857], [3.167, 4.187, 8.979], [2.0, 5.649, 12.411], [0.908, 4.423, 12.265], [6.188, 0.344, 5.959], [8.029, 0.079, 7.805], [1.421, 7.861, 8.542], [0.154, 3.419, 11.248], [2.064, 2.247, 7.73], [4.922, 0.519, 8.312], [6.109, 2.124, 12.268], [10.311, 8.581, 6.72], [8.949, 4.845, 6.471], [3.718, 6.763, 9.177], [1.68, 6.189, 13.927], [7.058, 8.681, 12.631], [8.505, 4.536, 9.323], [4.739, 0.991, 9.887], [1.906, 10.106, 7.174], [2.13, 1.106, 6.597], [8.968, 1.206, 11.724], [5.07, 1.144, 6.812], [5.334, 5.141, 7.829], [3.532, 9.488, 11.686], [4.408, 8.188, 12.22], [5.822, 1.948, 10.635], [7.894, 5.903, 9.876], [7.746, 10.481, 6.199], [3.649, 1.097, 6.014], [9.071, 6.394, 5.966], [5.185, 4.929, 10.411], [5.839, 3.731, 12.617], [9.815, 1.931, 7.698], [0.899, 1.515, 5.598], [5.354, 1.268, 13.322], [9.45, 4.824, 8.028], [9.256, 0.728, 8.637], [8.181, 7.773, 8.126], [7.981, 8.925, 5.759], [3.524, 5.063, 12.442], [7.751, 1.998, 12.415], [8.751, 1.072, 5.482], [2.35, 5.998, 15.457], [6.338, 7.862, 10.255], [1.042, 3.035, 9.996], [1.804, 4.296, 20.547], [7.052, 9.096, 24.089], [3.487, 3.241, 16.985], [8.802, 6.512, 22.99], [5.3, 1.26, 22.988], [3.55, 3.173, 20.425], [5.3, 6.509, 22.991], [7.703, 5.421, 16.185], [7.043, 2.826, 20.363], [0.125, 1.698, 18.783], [9.034, 0.32, 18.972], [1.862, 1.712, 20.792], [1.799, 10.391, 24.459], [7.499, 4.041, 18.645], [0.055, 5.103, 22.511], [0.445, 9.744, 19.359], [0.052, 9.099, 24.09], [1.8, 6.51, 22.994], [0.048, 10.352, 22.506], [1.78, 7.237, 20.837], [8.819, 3.964, 20.796], [3.549, 10.348, 22.504], [0.051, 3.846, 24.092], [7.052, 2.373, 22.7], [1.799, 2.697, 24.515], [5.273, 1.484, 20.895], [8.89, 5.357, 19.41], [7.033, 1.25, 18.971], [8.788, 6.771, 20.952], [8.802, 7.948, 24.517], [3.263, 7.38, 15.523], [5.3, 10.389, 24.46], [6.974, 7.766, 20.417], [0.052, 7.629, 22.7], [2.338, 9.434, 17.208], [5.187, 6.873, 20.919], [8.799, 10.389, 24.464], [3.664, 8.242, 20.597], [8.802, 1.261, 22.989], [3.551, 9.096, 24.088], [10.385, 8.238, 20.485], [1.801, 7.95, 24.518], [3.271, 9.974, 19.659], [7.282, 6.592, 18.819], [7.053, 10.346, 22.504], [3.55, 7.622, 22.702], [5.364, 3.928, 20.353], [8.507, 9.101, 20.004], [10.385, 6.9, 19.01], [5.197, 0.36, 19.17], [0.05, 2.38, 22.697], [1.915, 0.532, 18.473], [2.15, 1.754, 16.788], [7.052, 7.623, 22.701], [8.798, 5.138, 24.461], [1.64, 5.724, 18.959], [8.911, 1.52, 20.831], [3.148, 4.382, 18.518], [5.301, 2.697, 24.514], [3.547, 5.096, 22.508], [0.16, 2.898, 20.428], [0.03, 4.362, 18.789], [7.048, 5.097, 22.506], [3.55, 2.374, 22.7], [5.299, 5.138, 24.464], [3.55, 3.845, 24.091], [8.802, 2.697, 24.517], [1.798, 1.262, 22.986], [8.922, 0.013, 17.117], [5.301, 7.948, 24.515], [7.051, 3.844, 24.089], [1.801, 5.14, 24.471], [9.299, 7.788, 16.478], [2.828, 2.21, 13.445], [5.592, 9.197, 20.199], [6.751, 10.386, 15.125], [5.064, 9.576, 17.425], [3.006, 4.509, 15.489], [5.433, 3.672, 16.854], [3.234, 7.311, 18.811], [1.111, 9.313, 14.516], [3.806, 8.189, 17.187], [3.769, 1.853, 18.746], [6.397, 5.233, 17.388], [9.801, 2.829, 16.417], [1.444, 6.064, 16.822], [5.197, 6.681, 17.135], [8.438, 5.227, 13.39]]}, "structure_after_r2SCAN": {"cell_angstrom": [10.5, 10.5, 30.0], "elements": "Si O Si Si Si O O O O Si O O Si O O O O O Si O O Si O O Si Si O Si O Si O O O O Si O O Si O Si O O O Si Si O Si Si Si O Si O O O Si O O O O O O O O Si O O O O O Si O O O Hf Hf Hf Hf Hf Hf O Hf O Hf O O O O O Hf Hf O O O O Hf O O O Hf O O O O O Hf O O O O Hf Hf Hf Hf O O O O O O O O Hf O Hf O O O Hf O O O O Hf O O O O Hf O Hf O O Hf O Rb Rb O Rb O O O O Rb Ta O Ta Rb O O Rb", "tags": "1111011000111011111000110010011000100100011110010011110001100100001101111212212111112121222112222111121212112122121122111121122111221122222212221111111111111111", "positions_angstrom": [[8.716, 8.67, 12.279], [9.179, 10.248, 12.373], [5.929, 7.83, 11.826], [2.392, 7.494, 9.785], [8.864, 7.868, 6.641], [10.276, 2.095, 12.115], [1.769, 6.521, 10.969], [5.533, 2.681, 6.978], [7.373, 4.471, 6.338], [2.384, 2.802, 9.194], [2.686, 10.219, 12.711], [9.271, 3.966, 10.614], [5.128, 5.012, 11.964], [10.433, 10.126, 8.869], [4.734, 10.22, 10.8], [8.795, 1.182, 10.106], [8.859, 8.242, 10.689], [3.307, 1.776, 10.02], [7.827, 7.503, 9.681], [9.747, 3.645, 5.689], [7.304, 3.575, 8.782], [9.928, 2.061, 6.069], [5.994, 6.298, 12.428], [9.462, 7.8, 13.337], [4.35, 5.27, 9.098], [6.373, 3.944, 7.489], [2.624, 8.916, 10.438], [0.784, 9.171, 7.857], [3.167, 4.187, 8.979], [2.015, 5.627, 12.294], [0.931, 4.394, 12.187], [6.188, 0.344, 5.959], [8.029, 0.079, 7.805], [1.421, 7.861, 8.542], [0.144, 3.385, 11.21], [2.064, 2.247, 7.73], [4.922, 0.519, 8.312], [6.099, 2.145, 12.215], [10.311, 8.581, 6.72], [8.949, 4.845, 6.471], [3.718, 6.763, 9.177], [1.72, 6.198, 13.784], [7.075, 8.693, 12.582], [8.501, 4.54, 9.314], [4.745, 1.005, 9.875], [1.906, 10.106, 7.174], [2.13, 1.106, 6.597], [8.959, 1.19, 11.715], [5.07, 1.144, 6.812], [5.334, 5.141, 7.829], [3.547, 9.494, 11.654], [4.417, 8.202, 12.192], [5.837, 1.979, 10.58], [7.929, 5.91, 9.904], [7.746, 10.481, 6.199], [3.649, 1.097, 6.014], [9.071, 6.394, 5.966], [5.24, 4.933, 10.372], [5.883, 3.748, 12.576], [9.815, 1.931, 7.698], [0.899, 1.515, 5.598], [5.292, 1.286, 13.223], [9.45, 4.824, 8.028], [9.256, 0.728, 8.637], [8.181, 7.773, 8.126], [7.981, 8.925, 5.759], [3.532, 5.034, 12.306], [7.732, 1.959, 12.405], [8.751, 1.072, 5.482], [2.565, 5.964, 15.199], [6.33, 7.851, 10.229], [1.017, 2.985, 9.961], [2.101, 4.165, 20.188], [7.351, 8.93, 23.652], [3.758, 3.165, 16.62], [9.101, 6.346, 22.553], [5.599, 1.094, 22.55], [3.852, 3.06, 20.03], [5.599, 6.343, 22.554], [7.961, 5.291, 15.82], [7.345, 2.69, 19.946], [0.391, 1.619, 18.391], [9.336, 0.218, 18.552], [2.168, 1.569, 20.34], [2.098, 10.225, 24.021], [7.768, 3.93, 18.258], [0.354, 4.937, 22.073], [0.746, 9.662, 18.983], [0.35, 8.933, 23.652], [2.099, 6.344, 22.557], [0.346, 10.186, 22.068], [2.083, 7.104, 20.413], [9.117, 3.837, 20.377], [3.848, 10.182, 22.066], [0.35, 3.68, 23.654], [7.351, 2.207, 22.262], [2.097, 2.531, 24.078], [5.587, 1.345, 20.467], [9.184, 5.235, 18.998], [7.337, 1.14, 18.527], [9.08, 6.644, 20.531], [9.101, 7.782, 24.08], [3.534, 7.298, 15.168], [5.599, 10.223, 24.023], [7.276, 7.649, 20.009], [0.351, 7.463, 22.262], [2.636, 9.372, 16.851], [5.493, 6.764, 20.497], [9.098, 10.223, 24.027], [3.989, 8.159, 20.193], [9.101, 1.095, 22.552], [3.85, 8.93, 23.651], [10.672, 8.138, 20.07], [2.1, 7.784, 24.081], [3.597, 9.888, 19.25], [7.57, 6.477, 18.416], [7.352, 10.18, 22.067], [3.849, 7.456, 22.265], [5.666, 3.797, 19.964], [8.809, 8.973, 19.544], [10.666, 6.803, 18.621], [5.495, 0.25, 18.731], [0.349, 2.214, 22.259], [2.202, 0.47, 18.117], [2.383, 1.71, 16.433], [7.351, 7.457, 22.263], [9.097, 4.972, 24.024], [1.951, 5.661, 18.632], [9.185, 1.384, 20.417], [3.45, 4.303, 18.159], [5.6, 2.531, 24.076], [3.846, 4.93, 22.071], [0.46, 2.804, 20.028], [0.349, 4.271, 18.42], [7.347, 4.931, 22.068], [3.849, 2.208, 22.263], [5.598, 4.972, 24.026], [3.848, 3.679, 23.654], [9.101, 2.531, 24.08], [2.097, 1.096, 22.549], [9.288, -0.063, 16.69], [5.6, 7.782, 24.077], [7.35, 3.678, 23.652], [2.1, 4.974, 24.033], [9.356, 7.678, 16.182], [2.773, 2.18, 13.316], [5.901, 9.07, 19.73], [6.994, 10.57, 14.906], [5.375, 9.516, 16.982], [3.207, 4.473, 15.18], [5.705, 3.562, 16.442], [3.552, 7.251, 18.422], [1.081, 9.337, 14.46], [4.095, 8.137, 16.797], [4.081, 1.763, 18.32], [6.65, 5.123, 17.014], [10.142, 2.778, 16.011], [1.718, 6.05, 16.573], [5.481, 6.591, 16.754], [8.481, 5.223, 13.172]]}, "run_times": ["melt and quench of 2 cells with the learned potential PET-MAD, 64 runs (160 atoms): 2,483 to 6,581 s each on 4 vCPUs (AMD EPYC, Intel Xeon).", "r²SCAN relaxation, 122 runs (160 atoms): 119 to 1,539 s each on 16 vCPUs (AMD EPYC, Intel Xeon).", "HSE06 single point, 3 runs (160 atoms): 380 to 467 s each on 16 vCPUs (AMD EPYC)."]}